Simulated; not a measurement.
{"case": "Mg in place of Al or Ga at the interface of AlAs on GaAs(001)", "method": "The results below are calculated by density functional theory, and not measured. Each follows the name of its functional. The learned potential PET-MAD relaxed 72 starting structures. From its lowest and displacements of the best, r²SCAN in our DFT code (PAW, 500 eV, Gaussian smearing of 0.1 eV) relaxed 18 to 0.02 eV/Å on a shifted 3×3 k-mesh, and gave the listed sites' values on 7×7. The cell keeps the clean superlattice's size. HSE06, also in our DFT code, ran on the whole cell at r²SCAN's structures. Its value is its difference from r²SCAN on 2×2, added to r²SCAN's. Taking that on 2×2 with another shift instead moves the energies and shifts that are given by up to 0.01 eV. For 4 of HSE06's sites our DFT code warned that a state with a gap or unpaired electrons might lie lower, which wasn't pursued. Band edges are the bulk crystal's in the same functional, placed in the cell by the potential at its atoms. For the lower density, only each region's lowest site, and any undistorted rival of a distorted one, were relaxed again by r²SCAN in a wider cell, with spin where they had it and values on 4×4. The meshes leave a change of under about 0.03 eV between the densities unresolved. A site has spin only where a moment is given. Nothing has spin–orbit coupling.", "check_against_measurements": "Eight partition energies, of B, P and As between Si or Ge and SiGe and of Be and Zn at junctions on GaAs and InP, were compared with values worked out from measured concentrations, after scaling to the measured alloy where that differed. r²SCAN had the preferred side right in all eight and missed them by 0.05 eV (root mean square), and HSE06 by 0.07 eV, against 0.12 eV for guessing no preference. Arsenic was tested only against Ge, and the values on Si are means over two ordered alloys, of which that with 25% Ge gave P no preference. No measurement tested the segregation energies to the interface itself, the shifts, the offsets, any interstitial, any other dopant or host, or any other sort of junction.", "numerical_checks": "In 13 cases at such junctions, r²SCAN single points in VASP came within 0.02 eV of our DFT code's for one segregation energy each and any shift, and a finer k-mesh moved those by up to 0.02 eV. A longer search found no lower site for that energy. In eight more, with Li, Na, Cu, Br, Tl, Pb, Sc and Cd, r²SCAN in VASP came within 0.03 eV.", "limits": "This is one ordered interface at 0 K, with one dopant atom in each cell. It has no steps, dislocations, vacancies, clusters or second phases, which can dominate a real sample, and nothing tests whether so much of the dopant would dissolve.", "interface": "Calculated figures here are r²SCAN's, unless another method is named. The cell is a coherent (001) superlattice of 28 Å of GaAs and 28 Å of AlAs, in the zinc-blende structure, at r²SCAN's lattice constant of GaAs (a = 5.667 Å). The AlAs is compressed by 0.2% in the plane. The two crystals share a plane of As at each interface, which is counted with the crystal below it. The atoms and the period were relaxed in r²SCAN from the ideal lattice's sites. No intermixed or stepped interface was tried, and there are no dislocations.", "definitions": "The segregation energy is that of the cell with Mg on the lowest site found at the interface, less that with it on the lowest found in one side's interior, both in place of Al or Ga. It is negative where the dopant prefers the interface, which reaches from about 4.5 Å under the boundary to 3.6 Å over it. The boundary is the height at which GaAs, below, meets AlAs. The energies in sites count from that lowest site at the interface. Every cell is neutral and has one dopant, so in an interior too the dopants form a sheet. Its carriers can pass to the other side, 1 to 2 nm away, so that reference isn't a bulk crystal's at a set Fermi level. The shift is the rise that the dopant gives to the bands of AlAs against those of GaAs, from the electrostatic potential at each side's deep atoms, followed along its slope to the boundary. Only one of the cell's two interfaces is doped. An offset is the edge of AlAs less that of GaAs. Sites that replace different atoms are compared at the chemical potentials that the crystals GaAs and AlAs set. It wasn't tried in place of As or as an interstitial, where it may lie lower.", "dopant_density_in_1e14_per_cm2": 1.56, "segregation_energy_eV": {"from the interior of GaAs": {"r2SCAN": 0.03, "HSE06": 0.04}, "from the interior of AlAs": {"r2SCAN": -0.08, "HSE06": -0.09}}, "band_offset_shift_eV": {"r2SCAN": null, "HSE06": null}, "lowest_site_at_the_interface": {"relaxed_in": "r2SCAN", "place": "the first atomic layer of AlAs", "sort": "in place of Al", "height_over_the_boundary_A": 1.4, "neighbours": "4 As at 2.53 to 2.56 Å", "replaces_atom": 81}, "partition_energy_eV": {"inside AlAs less inside GaAs": {"r2SCAN": 0.11, "HSE06": 0.13}}, "band_offsets_eV": {"r2SCAN": {"clean": {"valence": -0.5, "conduction": 0.34}}, "HSE06": {"clean": {"valence": -0.5, "conduction": 0.22}}}, "at_a_lower_density_in_r2SCAN": {"dopant_density_in_1e14_per_cm2": 0.78, "segregation_energy_eV": {"from the interior of GaAs": 0.03, "from the interior of AlAs": -0.11}, "band_offset_shift_eV": null, "neighbours_at_the_interface": "4 As at 2.54 to 2.56 Å"}, "sites": [{"relaxed_in": "r2SCAN", "place": "the interior of GaAs", "sort": "in place of Ga", "height_over_the_boundary_A": -15.6, "neighbours": "4 As at 2.53 Å", "replaces_atom": 33, "counts_as_the_interface": false, "energy_eV": {"r2SCAN": -0.03, "HSE06": -0.04}}, {"relaxed_in": "r2SCAN", "place": "the eighth atomic layer of GaAs", "sort": "in place of Ga", "height_over_the_boundary_A": -9.9, "neighbours": "4 As at 2.53 Å", "replaces_atom": 49, "counts_as_the_interface": false, "energy_eV": {"r2SCAN": -0.02}}, {"relaxed_in": "r2SCAN", "place": "the fourth atomic layer of GaAs", "sort": "in place of Ga", "height_over_the_boundary_A": -4.3, "neighbours": "4 As at 2.53 to 2.54 Å", "replaces_atom": 65, "counts_as_the_interface": true, "energy_eV": {"r2SCAN": 0.02}, "band_offset_shift_eV": {"r2SCAN": null}}, {"relaxed_in": "r2SCAN", "place": "the second atomic layer of GaAs", "sort": "in place of Ga", "height_over_the_boundary_A": -1.4, "neighbours": "4 As at 2.53 to 2.55 Å", "replaces_atom": 73, "counts_as_the_interface": true, "energy_eV": {"r2SCAN": 0.01, "HSE06": 0.0}, "band_offset_shift_eV": {"r2SCAN": null, "HSE06": null}}, {"relaxed_in": "r2SCAN", "place": "the first atomic layer of AlAs", "sort": "in place of Al", "height_over_the_boundary_A": 1.4, "neighbours": "4 As at 2.53 to 2.56 Å", "replaces_atom": 81, "counts_as_the_interface": true, "energy_eV": {"r2SCAN": 0.0, "HSE06": 0.0}, "band_offset_shift_eV": {"r2SCAN": null, "HSE06": null}}, {"relaxed_in": "r2SCAN", "place": "the interior of AlAs", "sort": "in place of Al", "height_over_the_boundary_A": 12.8, "neighbours": "4 As at 2.56 Å", "replaces_atom": 113, "counts_as_the_interface": false, "energy_eV": {"r2SCAN": 0.08, "HSE06": 0.09}}], "change_in_an_electrons_potential_energy": {"about": "In r²SCAN, with the dopant on that lowest site: the median over the other atoms in slices of 4 Å, against the deep atoms of GaAs.", "height_over_the_boundary_A": [-25, -22, -18, -14, -10, -6, -2, 1, 6, 10, 14, 18, 22, 26, 28], "eV": [0.04, 0.01, -0.01, -0.01, 0.01, 0.08, 0.24, 0.42, 0.45, 0.35, 0.28, 0.22, 0.16, 0.11, 0.07]}, "why_null": ["For r²SCAN's shift, HSE06's shift, the lower density's shift and a shift in sites: the doped cell has a partly filled band or bent bands, so that the shift depends on where it's read."], "structures": {"about": "Cartesian positions in Å, both relaxed in r²SCAN. The doped one has the lowest site at the interface, and began from PET-MAD's relaxed structure. Atoms count from 1.", "cell": [[8.0147, 0.0, 0.0], [0.0, 8.0147, 0.0], [0.0, 0.0, 56.7718]], "boundary_z": 27.62, "clean": ["Ga -0.001 -0.002 0.704", "Ga -0.001 4.006 0.704", "Ga 4.006 -0.002 0.704", "Ga 4.007 4.006 0.704", "As 2.003 -0.002 2.121", "As 2.003 4.005 2.121", "As 6.010 -0.002 2.120", "As 6.010 4.005 2.121", "Ga 2.002 2.001 3.537", "Ga 2.002 6.009 3.536", "Ga 6.009 2.002 3.537", "Ga 6.010 6.009 3.536", "As -0.002 2.002 4.952", "As -0.002 6.009 4.953", "As 4.005 2.003 4.953", "As 4.006 6.010 4.952", "Ga -0.002 -0.002 6.369", "Ga -0.003 4.005 6.369", "Ga 4.004 -0.001 6.369", "Ga 4.004 4.007 6.369", "As 2.001 0.000 7.786", "As 2.001 4.007 7.786", "As 6.008 0.000 7.785", "As 6.008 4.008 7.785", "Ga 1.999 2.004 9.203", "Ga 2.000 6.011 9.202", "Ga 6.006 2.004 9.202", "Ga 6.007 6.011 9.202", "As -0.005 2.006 10.618", "As -0.004 6.013 10.618", "As 4.003 2.006 10.619", "As 4.004 6.014 10.618", "Ga -0.006 0.002 12.034", "Ga -0.006 4.010 12.035", "Ga 4.001 0.003 12.035", "Ga 4.001 4.011 12.035", "As 1.997 0.006 13.452", "As 1.998 4.013 13.452", "As 6.005 0.006 13.451", "As 6.005 4.013 13.451", "Ga 1.996 2.009 14.869", "Ga 1.997 6.017 14.868", "Ga 6.003 2.010 14.867", "Ga 6.005 6.017 14.868", "As -0.009 2.012 16.284", "As -0.007 6.018 16.284", "As 4.000 2.010 16.284", "As 4.001 6.019 16.284", "Ga -0.007 0.007 17.700", "Ga -0.007 4.015 17.701", "Ga 4.000 0.007 17.702", "Ga 4.000 4.014 17.700", "As 1.996 0.008 19.118", "As 1.997 4.015 19.118", "As 6.005 0.008 19.117", "As 6.003 4.016 19.117", "Ga 1.999 2.011 20.534", "Ga 1.999 6.019 20.534", "Ga 6.005 2.012 20.533", "Ga 6.006 6.020 20.534", "As -0.005 2.010 21.950", "As -0.005 6.018 21.950", "As 4.003 2.010 21.950", "As 4.003 6.017 21.951", "Ga -0.002 0.006 23.367", "Ga -0.002 4.014 23.366", "Ga 4.005 0.006 23.367", "Ga 4.005 4.013 23.367", "As 2.002 0.004 24.782", "As 2.001 4.011 24.782", "As 6.009 0.003 24.782", "As 6.009 4.012 24.782", "Ga 2.006 2.007 26.199", "Ga 2.006 6.014 26.198", "Ga 6.014 2.007 26.198", "Ga 6.013 6.014 26.199", "As 0.002 2.005 27.621", "As 0.003 6.012 27.620", "As 4.010 2.005 27.621", "As 4.009 6.013 27.621", "Al 0.005 0.001 29.037", "Al 0.005 4.009 29.037", "Al 4.012 0.001 29.038", "Al 4.012 4.008 29.037", "As 2.008 -0.002 30.459", "As 2.008 4.005 30.459", "As 6.016 -0.002 30.459", "As 6.016 4.006 30.459", "Al 2.010 2.001 31.881", "Al 2.010 6.008 31.881", "Al 6.017 2.002 31.881", "Al 6.017 6.009 31.881", "As 0.006 2.000 33.304", "As 0.006 6.007 33.303", "As 4.014 1.999 33.304", "As 4.014 6.007 33.304", "Al 0.007 -0.004 34.725", "Al 0.006 4.004 34.726", "Al 4.014 -0.004 34.726", "Al 4.013 4.003 34.726", "As 2.010 -0.005 36.148", "As 2.010 4.002 36.148", "As 6.018 -0.005 36.148", "As 6.017 4.002 36.148", "Al 2.009 1.999 37.570", "Al 2.009 6.006 37.570", "Al 6.017 1.998 37.570", "Al 6.016 6.006 37.570", "As 0.005 1.999 38.992", "As 0.005 6.006 38.992", "As 4.013 1.999 38.992", "As 4.012 6.006 38.992", "Al 0.003 -0.005 40.415", "Al 0.003 4.003 40.414", "Al 4.011 -0.005 40.414", "Al 4.011 4.002 40.414", "As 2.007 -0.004 41.837", "As 2.007 4.003 41.836", "As 6.014 -0.004 41.837", "As 6.014 4.003 41.836", "Al 2.005 1.999 43.259", "Al 2.005 6.006 43.259", "Al 6.012 2.000 43.259", "Al 6.012 6.007 43.259", "As 0.001 2.001 44.681", "As 0.001 6.008 44.681", "As 4.009 2.000 44.681", "As 4.009 6.008 44.681", "Al -0.001 -0.003 46.103", "Al -0.001 4.005 46.103", "Al 4.007 -0.003 46.103", "Al 4.007 4.004 46.103", "As 2.002 -0.001 47.525", "As 2.003 4.005 47.525", "As 6.011 -0.002 47.526", "As 6.010 4.006 47.525", "Al 2.002 2.002 48.948", "Al 2.002 6.009 48.947", "Al 6.009 2.002 48.948", "Al 6.010 6.010 48.948", "As -0.002 2.003 50.370", "As -0.001 6.010 50.370", "As 4.006 2.003 50.370", "As 4.006 6.010 50.370", "Al -0.001 -0.001 51.793", "Al -0.001 4.007 51.792", "Al 4.006 -0.001 51.792", "Al 4.006 4.007 51.792", "As 2.002 -0.001 53.215", "As 2.002 4.007 53.215", "As 6.009 -0.001 53.215", "As 6.010 4.006 53.215", "Al 2.002 2.003 54.637", "Al 2.002 6.010 54.637", "Al 6.010 2.003 54.637", "Al 6.010 6.010 54.637", "As -0.002 2.002 56.054", "As -0.001 6.009 56.054", "As 4.006 2.002 56.054", "As 4.006 6.010 56.054"], "doped": ["Ga -0.006 0.005 0.685", "Ga -0.006 4.013 0.685", "Ga 4.002 0.005 0.685", "Ga 4.002 4.013 0.685", "As 1.998 0.006 2.102", "As 1.998 4.013 2.103", "As 6.005 0.006 2.102", "As 6.005 4.013 2.103", "Ga 1.999 2.009 3.514", "Ga 1.999 6.017 3.514", "Ga 6.006 2.009 3.514", "Ga 6.006 6.017 3.514", "As -0.005 2.010 4.932", "As -0.005 6.017 4.932", "As 4.002 2.010 4.932", "As 4.002 6.017 4.932", "Ga -0.005 0.006 6.345", "Ga -0.005 4.013 6.345", "Ga 4.003 0.006 6.345", "Ga 4.003 4.013 6.345", "As 1.999 0.006 7.762", "As 1.999 4.013 7.762", "As 6.007 0.006 7.762", "As 6.007 4.013 7.762", "Ga 2.000 2.009 9.176", "Ga 2.000 6.017 9.175", "Ga 6.007 2.009 9.176", "Ga 6.007 6.017 9.175", "As -0.004 2.009 10.593", "As -0.004 6.016 10.593", "As 4.003 2.009 10.592", "As 4.003 6.017 10.592", "Ga -0.003 0.005 12.007", "Ga -0.003 4.013 12.007", "Ga 4.004 0.005 12.007", "Ga 4.004 4.013 12.006", "As 2.001 0.005 13.424", "As 2.001 4.013 13.423", "As 6.007 0.005 13.424", "As 6.007 4.012 13.423", "Ga 2.001 2.009 14.838", "Ga 2.001 6.016 14.839", "Ga 6.007 2.009 14.839", "Ga 6.007 6.016 14.839", "As -0.003 2.010 16.252", "As -0.003 6.014 16.252", "As 4.004 2.009 16.255", "As 4.004 6.015 16.256", "Ga -0.004 0.005 17.665", "Ga -0.004 4.012 17.671", "Ga 4.003 0.005 17.672", "Ga 4.004 4.012 17.675", "As 1.996 0.003 19.080", "As 1.998 4.010 19.087", "As 6.010 0.005 19.079", "As 6.009 4.012 19.086", "Ga 1.994 2.003 20.504", "Ga 1.993 6.017 20.503", "Ga 6.010 2.005 20.504", "Ga 6.010 6.019 20.502", "As -0.006 2.003 21.920", "As -0.007 6.018 21.919", "As 4.002 1.995 21.901", "As 4.002 6.025 21.901", "Ga -0.007 0.002 23.357", "Ga -0.007 4.011 23.346", "Ga 4.001 0.002 23.346", "Ga 4.001 4.010 23.300", "As 2.002 0.004 24.757", "As 2.020 4.012 24.715", "As 5.998 0.002 24.757", "As 5.980 4.010 24.716", "Ga 1.997 2.028 26.174", "Ga 1.996 5.995 26.175", "Ga 6.000 2.026 26.174", "Ga 6.001 5.993 26.175", "As -0.009 2.063 27.528", "As -0.008 5.958 27.529", "As 3.998 1.997 27.601", "As 3.999 6.021 27.602", "Mg -0.008 0.003 29.046", "Al -0.007 4.011 29.000", "Al 3.998 0.001 29.079", "Al 3.999 4.008 29.029", "As 2.053 -0.002 30.520", "As 1.992 4.005 30.448", "As 5.944 0.001 30.519", "As 6.007 4.009 30.447", "Al 2.017 1.999 31.890", "Al 2.017 6.012 31.890", "Al 5.980 2.002 31.889", "Al 5.980 6.015 31.890", "As -0.009 2.009 33.298", "As -0.009 6.005 33.299", "As 3.999 2.030 33.345", "As 3.999 5.984 33.346", "Al -0.011 0.000 34.714", "Al -0.011 4.007 34.725", "Al 3.997 0.000 34.726", "Al 3.997 4.007 34.775", "As 1.989 0.000 36.151", "As 1.979 4.007 36.173", "As 6.004 0.000 36.151", "As 6.014 4.007 36.173", "Al 1.987 1.998 37.577", "Al 1.987 6.016 37.577", "Al 6.004 1.998 37.578", "Al 6.003 6.016 37.577", "As -0.012 1.999 39.007", "As -0.012 6.015 39.007", "As 3.995 2.001 38.998", "As 3.995 6.013 38.998", "Al -0.012 0.000 40.426", "Al -0.012 4.007 40.418", "Al 3.995 0.000 40.418", "Al 3.995 4.007 40.413", "As 1.994 0.000 41.845", "As 1.993 4.007 41.841", "As 5.997 0.000 41.845", "As 5.998 4.007 41.841", "Al 1.994 2.005 43.260", "Al 1.994 6.010 43.260", "Al 5.999 2.005 43.260", "Al 5.999 6.010 43.260", "As -0.011 2.005 44.683", "As -0.011 6.011 44.683", "As 3.996 2.005 44.685", "As 3.996 6.011 44.685", "Al -0.010 0.001 46.099", "Al -0.010 4.008 46.100", "Al 3.997 0.001 46.101", "Al 3.997 4.008 46.102", "As 1.993 0.002 47.524", "As 1.993 4.009 47.524", "As 6.001 0.002 47.524", "As 6.001 4.009 47.524", "Al 1.995 2.005 48.941", "Al 1.995 6.013 48.941", "Al 6.002 2.005 48.941", "Al 6.002 6.013 48.941", "As -0.009 2.006 50.364", "As -0.009 6.014 50.364", "As 3.998 2.006 50.364", "As 3.998 6.014 50.364", "Al -0.008 0.003 51.781", "Al -0.008 4.010 51.781", "Al 3.999 0.003 51.781", "Al 3.999 4.010 51.781", "As 1.996 0.004 53.205", "As 1.996 4.011 53.205", "As 6.003 0.004 53.205", "As 6.003 4.011 53.205", "Al 1.997 2.007 54.622", "Al 1.997 6.014 54.622", "Al 6.004 2.007 54.621", "Al 6.004 6.014 54.621", "As -0.007 2.009 56.039", "As -0.007 6.016 56.039", "As 4.001 2.009 56.039", "As 4.001 6.016 56.039"]}, "run_times": ["r²SCAN relaxation in our DFT code, 19 runs (160 atoms): 205 to 765 s each on 16 vCPUs (AMD EPYC).", "search of the dopant's sites with the learned potential PET-MAD (160 atoms): 116 s on 16 vCPUs (Intel Xeon).", "r²SCAN single point in our DFT code, 17 runs (2 to 160 atoms): 5 to 586 s each on 16 vCPUs (AMD EPYC).", "r²SCAN single point in our DFT code, 7 runs (160 atoms): 292 to 349 s each on 32 vCPUs (AMD EPYC).", "run in our DFT code that needed a larger machine (160 atoms): 473 s on 16 vCPUs (AMD EPYC).", "r²SCAN single point in our DFT code, 5 runs (160 to 320 atoms): 325 to 1,167 s each on 60 vCPUs (Intel Xeon).", "HSE06 single point in our DFT code (160 atoms): 223 s on 60 vCPUs (Intel Xeon).", "HSE06 single point in our DFT code, 9 runs (160 atoms): 149 to 233 s each on 32 vCPUs (AMD EPYC).", "HSE06 single point in our DFT code, 2 runs (2 atoms): 8 to 9 s each on 16 vCPUs (AMD EPYC).", "r²SCAN relaxation in our DFT code, 4 runs (320 atoms): 137 to 241 s each on 32 vCPUs (AMD EPYC).", "r²SCAN band edges of a bulk crystal in our DFT code, 4 runs (2 atoms): 2 to 7 s each on 16 vCPUs (AMD EPYC).", "HSE06 band edges of a bulk crystal in our DFT code, 2 runs (2 atoms): 8 to 9 s each on 16 vCPUs (AMD EPYC)."]}